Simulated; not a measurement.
{"fragment": "cyclo[CH2CH2CH2CH2CH2CH]", "formula": "C6H11", "face": "Mo(110)", "about": "Part of a network of reactions for the thermal atomic layer deposition of Mo on itself. The slab was cut from the crystal at rev-vdW-DF2's lattice (a = 3.149 Å), and is 6.7 Å thick, with its lowest 50% of atoms held. In rev-vdW-DF2's tests of this slab with Cl, CO and an adatom, a finer k-mesh than the energies' moved an energy of adsorption by up to 0.03 eV (1.5%), a wider cell (where the site was the same) by 0.02 eV (0.8%), and more held layers by 0.02 eV (0.9%), where the percentages are of those energies' mean size. ", "method": "Plane-wave PAW DFT. rev-vdW-DF2 made the structures and vibrations, from starts that learned potentials proposed, and r²SCAN+rVV10, optB88-vdW and RPBE are single points on those structures. optB88-vdW is close kin to rev-vdW-DF2, so their agreement shows little, and RPBE has no dispersion, so it binds large fragments too weakly. A star marks what is adsorbed. Each fragment is alone in its cell on a clean face, where a film that grows is crowded and rough. Energies are electronic, with no zero-point energy unless they say so. The slab is Mo64, with its lowest 32 atoms held, in a cell of 1.12 nm² by 25 Å, with a dipole correction. Its k-mesh is 2×2 shifted for structures and 3×3 for energies, which are extrapolated from a Gaussian smearing of 0.2 eV. Each energy had a search for lower electronic states. rev-vdW-DF2's also tested for a magnet, and the other methods have spin only where it found one. Free molecules and solids were relaxed in rev-vdW-DF2 too, in cells and meshes of their own, and each method has one cutoff for them and the slab. Atoms count as bonded within 1.22 times the sum of their covalent radii plus 0.1 Å, and hollows of different stacking aren't told apart. Wavenumbers are with the slab held still, so by the reduced mass the stretch of a bond to one of its atoms is too low, by up to about half where that atom is much the lighter.", "search": "The learned potential PET-MAD relaxed 64 starts, which were made by docking it at random sites. It then tried 32 changes to the lowest. Another learned potential relaxed 96 more starts. DFT relaxed 5 of the proposed structures.", "known_errors": ["Against 9 binding energies of H, O and small molecules on Ru, Rh and Ir, derived from measurements, the mean absolute error was 0.33 eV (29% of the mean size) in rev-vdW-DF2, 0.49 (43%) in r²SCAN+rVV10, 0.33 (29%) in optB88-vdW and 0.29 (25%) in RPBE. In rev-vdW-DF2, all of them were too strong. RPBE's error is mostly that of NH₃ and two alkanes, which it binds too weakly or not at all. In rev-vdW-DF2, 7 differences between them of over 0.2 eV (0.61 on average) were 25% off, and 100% had the right sign. So rev-vdW-DF2 missed our pass mark (0.2 eV and 25%, with differences under 50% off and 85% right in sign). Trends between faces are barely tested. No measured case had a halogen, a precursor or a large ligand, or was on Mo or a compound.", "A random 75 early fragments were searched again, about three times as hard and from another seed. In rev-vdW-DF2 that found a state over 0.1 eV lower (3% of a mean formation energy) in 6 of them, by at most 0.8 eV. The larger ones among them had had about 50 to 65 starts on PET-MAD, where later ones have 112."], "formation_energy_eV": {"reaction": "6 CH4(g) → cyclo[CH2CH2CH2CH2CH2CH]* + 6.5 H2(g)", "rev-vdW-DF2": 3.54, "r²SCAN+rVV10": 3.97, "optB88-vdW": 3.54, "RPBE": 5.52, "range": "1.98 eV, 48% of their mean size (0.43 eV without RPBE)", "signs": "agree"}, "in_rev-vdW-DF2": {"bonded": "C to 2 Mo; H to 1 Mo (×2)", "bonds_to_the_slab_Å": {"C1–Mo(s)": [2.31, 2.45], "H2–Mo(s)": [2.02], "H16–Mo(s)": [2.14]}, "own_bonds_Å": {"C1–H2": 1.16, "C1–C3": 1.54, "C3–C6": 1.54, "C6–C9": 1.53, "C9–C12": 1.53, "C1–C15": 1.54, "C12–C15": 1.54}, "bader_charge_e": -0.45, "bader_charges_e": {"C1": -0.35, "C3": 0.03, "C6": 0.04, "C9": 0.05, "C12": 0.04, "C15": 0.02}, "work_function_eV": {"clean": 4.84, "with_it": 4.15}, "d_band_centre_of_the_bonded_atoms_when_clean_eV": -0.21, "largest_move_of_a_slab_atom_Å": 0.09, "wavenumbers_cm-1": "34 42 77 135 162 169 254 293 399 427 465 594 742 784 821 851 860 884 971 988 1008 1030 1053 1066 1136 1157 1211 1225 1263 1278 1289 1314 1317 1330 1359 1369 1394 1429 1434 1444 2352 2572 2832 2900 2910 2915 2921 2941 2965 2967 2971", "poses_and_their_eV_above_it_on_the_structures_mesh": [["C to 3 Mo; H to 1 Mo (×3); C to 1 Mo (×2)", 0.0], ["C to 2 Mo; H to 1 Mo (×2)", 0.0], ["C to 3 Mo; H to 1 Mo (×2); C to 1 Mo", 0.02], ["C to 2 Mo; C to 1 Mo; H to 1 Mo (×2)", 0.03], ["C to 2 Mo; H to 1 Mo (×3); C to 1 Mo (×2)", 0.11]], "structure_Å": "C1 0.00 0.00 2.01; H2 -1.16 0.00 2.04; C3 0.36 -1.17 2.95; H4 1.46 -1.22 3.07; H5 0.06 -2.14 2.49; C6 -0.32 -1.03 4.32; H7 -0.02 -1.87 4.97; H8 -1.41 -1.11 4.18; C9 0.01 0.31 4.98; H10 1.09 0.34 5.22; H11 -0.52 0.40 5.94; C12 -0.34 1.48 4.07; H13 -1.44 1.52 3.90; H14 -0.06 2.44 4.53; C15 0.36 1.32 2.71; H16 0.06 2.24 2.12; H17 1.45 1.38 2.85; Mo(s) -1.45 -0.18 0.05; Mo(s) 1.23 -0.25 0.08; Mo(s) 0.34 2.38 0.00"}, "run_times": ["a search for a fragment's poses with the learned potential PET-MAD (81 atoms): 234 s on 16 vCPUs (AMD EPYC).", "relaxations with a learned potential, and not DFT (81 atoms): 24 s on one shared H100.", "rev-vdW-DF2 relaxation of a slab, 6 runs (64 to 81 atoms): 29 to 224 s each on 16 vCPUs (AMD EPYC).", "rev-vdW-DF2 single point on a slab, with a search for lower electronic states, 4 runs (64 to 81 atoms): 20 to 281 s each on 16 vCPUs (AMD EPYC).", "r²SCAN+rVV10 single point on a slab, with a search for lower electronic states, 2 runs (64 to 81 atoms): 140 to 166 s each on 16 vCPUs (AMD EPYC).", "optB88-vdW single point on a slab, with a search for lower electronic states, 2 runs (64 to 81 atoms): 41 to 44 s each on 16 vCPUs (AMD EPYC).", "RPBE single point on a slab, with a search for lower electronic states, 2 runs (64 to 81 atoms): 37 to 45 s each on 16 vCPUs (AMD EPYC).", "rev-vdW-DF2 force constants of an adsorbate by finite differences in the DFT code, 3 runs (81 atoms): 407 to 483 s each on 16 vCPUs (AMD EPYC)."]}